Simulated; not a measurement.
{"formula": "ZrCo4Al", "space_group": "F-43m", "property": "Bader charges", "method": {"name": "r²SCAN, with Bader's analysis of the density", "program": "our DFT code", "known_error": "In our tests on over 100 crystals, our DFT code's and VASP's mean charges of an element differed by 0.01 e in the median, and by about 0.3 e at most, in perchlorates, where our DFT code's match a calculation with all the electrons."}, "notes": ["A Bader charge is not an oxidation state: in a salt it's usually smaller, and in an alloy it also counts how the atoms share the space.", "Our own script averages the atoms' charges, and gives any maximum of the density on a bond between two like atoms of a non-metal or metalloid to those atoms.", "Electrons between the atoms, as in an electride, count as an atom's unless the density has a maximum there.", "The remaining notes are on the crystal's structure and ground state.", "r²SCAN puts the magnetic metals Cr, Fe and Co too low in energy beside many of their compounds, so one that has been made can seem unstable, most of all where that element is among its competing phases.", "r²SCAN can give a metal moments that are too large, or that the real one lacks, and can choose the wrong order."], "structure": {"cell": {"a": 6.787}, "sites": [["Zr", "4a", 0, 0, 0], ["Co", "16e", 0.6252, 0.6252, 0.6252], ["Al", "4c", 0.25, 0.25, 0.25]], "relaxed_in": "r²SCAN", "starting_structure": "a calculated one from the Materials Project"}, "values": {"mean_charges_e": {"Zr": 1.5, "Co": -0.62, "Al": 0.99}, "mean_basin_volumes_Å3": {"Zr": 13.1, "Co": 13.6, "Al": 10.6}}, "ground_state": {"method": "r²SCAN", "program": "our DFT code", "energy_above_hull_meV_per_atom": 79, "magnetic_order": "ferromagnetic"}, "run_times": {"this_property": ["Our DFT code, r²SCAN single point with Bader charges (6 atoms, 12×12×12 k-mesh, spin-polarised): 99 s on 4 vCPUs (Intel Xeon)."]}}